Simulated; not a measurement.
{"formula": "Mn2NbAl", "space_group": "P4/mmm", "property": "optical response and colour of a metal", "method": {"name": "r²SCAN", "program": "dft", "known_error": "In our tests on 21 metals, its reflectance near 633 nm missed the measured one by 4 percentage points in the median, but by 19 to 28 in copper, TiN and AuAl₂, and in an earlier test by 38 in VN."}, "notes": ["The spectrum is that of independent particles, without local fields or spin–orbit coupling. The free electrons' damping isn't calculated, but taken as 0.1 eV. The transitions between bands are smeared by 0.1 eV, and their lifetimes, which would smooth peaks and dips, are left out.", "A reflectance is a flat surface's at normal incidence, and the colour is that of its mirror reflection in daylight. They and ε are means over polarisations. The film is free-standing and has that mean ε, and the sunlight is AM1.5G. The sphere is far smaller than the wavelength, and a value for a range is a mean over photon energy. The dip is the lowest clear local minimum from 390 to 750 nm, and its place is only rough.", "These are the figures of the magnetic order that is given, and can change much with that order. The plasma energy and colour can be far off if the moments are false.", "The lowest plasmon is taken as the first energy at which ε₁ rises through zero with an ε₂ under 2, or under 5 if that zero is sharp. The strongest peak of energy loss can lie far higher. Over 8 eV ε₁ often grazes zero, so the plasmon can be many eV wide, and another zero could have counted. Its energy hasn't been tested against measurement.", "The remaining notes are on the crystal's structure and ground state.", "r²SCAN can give a metal moments that are too large, or that the real one lacks, and can choose the wrong order.", "r²SCAN's large moments on Mn made several metals' volumes over 5% too large in our tests."], "structure": {"cell": {"a": 4.299, "c": 3.212}, "sites": [["Mn", "2e", 0, 0.5, 0.5], ["Nb", "1a", 0, 0, 0], ["Al", "1c", 0.5, 0.5, 0]], "relaxed_in": "r²SCAN", "starting_structure": "a calculated one from the Open Quantum Materials Database"}, "values": {"unscreened_plasma_energy_of_free_electrons_eV": 4.23, "least_unscreened_plasma_energy_over_polarisations_eV": 3.79, "polarisation_of_plasmon_and_onset": "along c", "lowest_plasmon_eV": 18.29, "interband_onset_eV": null, "reflectance_percent": {"450 nm": 51, "550 nm": 48, "633 nm": 49, "650 nm": 50}, "permittivity_at_633_nm": {"ε1": 4.4, "ε2": 19}, "dip_in_reflectance": {"wavelength_nm": 570, "reflectance_percent": 48}, "interband_ε2": {"0.5 eV": 35, "0.75 eV": 37, "1 eV": 31, "1.25 eV": 25, "1.5 eV": 22, "2 eV": 18, "3 eV": 19, "5 eV": 10}, "colour_CIELAB": {"L*": 75, "a*": 1, "b*": -2, "C*": 3}, "sunlight_absorbed_by_an_opaque_piece_percent": 46, "daylight_through_a_10_nm_film_percent": 24, "width_of_hyperbolic_range_eV": 0.0, "absorption_of_a_small_sphere_in_water_um2_per_um3": {"400 to 700 nm": 12, "700 to 1350 nm": 5.6}, "mean_interband_ε2_from_800_to_2500_nm": 30}, "ground_state": {"method": "r²SCAN", "program": "dft", "energy_above_hull_meV_per_atom": 58, "magnetic_order": "ferrimagnetic"}, "notes_on_the_results": {"notes": ["The free electrons' plasma energy is 4.23 eV (3.8 across c and 5.0 along c). The plasmon is given for light polarised along c, where the crystal conducts best. That polarisation's ε₁ first rises through zero at 1.55 eV, but with an ε₂ of 22 that is too damped to count as a plasmon. The lowest zero that is sharp, or has little loss, is the plasmon at 18.29 eV.", "Up to 8 eV, the mean ε₂ of the transitions between bands has a local peak of 39 at 0.6 eV. For light polarised along c, the ε₂ of the transitions between bands is already over 1 at 0.3 eV, the lowest energy that is looked at, so no onset is given. A clear window, in which it stays under 1 just above the plasmon, is looked for only where the plasmon lies under 5 eV.", "The absorption of a small sphere of it in water has no strong, clear peak between 0.5 and 5 eV, but rises to 53 μm² per μm³ by 5 eV. The sphere's plasmon needs ε₁ near −3.5 and a small ε₂.", "From 3.14 eV to 4.12 eV, ε₁ is negative for one polarisation and positive for another, and that is the widest of several such stretches. But to count as hyperbolic it has to be larger in size than ε₂ in both, and no such range is 0.05 eV wide. Within that stretch it comes nearest at 3.65 eV, where ε is −1.4 + 16i across c and 1.4 + 15i along c.", "The remaining notes are on the crystal's structure and ground state.", "The crystal lies 58 meV per atom above another structure of this formula, one from the Materials Project in space group Fm-3m."]}, "run_times": {"this_property": ["r²SCAN single point with independent-particle optics (4 atoms, 3,388 k-points, 1,694-point k-mesh for the optics, 61 bands, k·p interpolation between the k-points, spin-polarised): 1.7 min on 4 vCPUs (AMD EPYC)."]}}